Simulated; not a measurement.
{"formula": "Mg4Cu5Zn", "space_group": "P4/mmm", "property": "electric field gradients and quadrupole couplings", "method": {"name": "r²SCAN", "program": "dft", "known_error": "In our tests on 74 crystals, 83 quadrupole couplings of various elements lay typically 10% from the measured ones, and within 25% four times in five, though small ones can be far off."}, "notes": ["The gradients are for atoms at rest. Vzz is the tensor's principal value of largest size. A coupling is the size of eQVzz/h, for the isotope's tabulated quadrupole moment Q (Stone, IAEA, INDC(NDS)-0833, 2021). A site's number counts its element's sites in the structure's order."], "caution": "Some of these results are doubtful; see the notes after them.", "structure": {"cell": {"a": 3.061, "c": 15.583}, "sites": [["Mg", "2g", 0, 0, 0.1029], ["Mg", "2g", 0, 0, 0.3091], ["Cu", "1c", 0.5, 0.5, 0], ["Cu", "2h", 0.5, 0.5, 0.2061], ["Cu", "2h", 0.5, 0.5, 0.4153], ["Zn", "1b", 0, 0, 0.5]], "relaxed_in": "r²SCAN", "starting_structure": "a guess, made by putting other elements into a known structure and scaling its cell"}, "values": {"sites": {"Mg1": {"Vzz_1e21_V_per_m2": 0.04}, "Mg2": {"Vzz_1e21_V_per_m2": -0.03}, "Cu1": {"Vzz_1e21_V_per_m2": 0.41, "asymmetry": 0.0, "Vzz_axis": "along c", "isotope": "63Cu", "quadrupole_coupling_size_MHz": 2.2, "highest_NQR_line_MHz": 1.1}, "Cu2": {"Vzz_1e21_V_per_m2": 0.4, "asymmetry": 0.0, "Vzz_axis": "along c", "isotope": "63Cu", "quadrupole_coupling_size_MHz": 2.11, "highest_NQR_line_MHz": 1.05}, "Cu3": {"Vzz_1e21_V_per_m2": -0.54, "asymmetry": 0.0, "Vzz_axis": "along c (towards a neighbouring Cu)", "isotope": "63Cu", "quadrupole_coupling_size_MHz": 2.85, "highest_NQR_line_MHz": 1.43}, "Zn": {"Vzz_1e21_V_per_m2": -0.03}}}, "ground_state": {"method": "r²SCAN", "program": "dft", "energy_above_hull_meV_per_atom": 77, "magnetic_order": "none"}, "notes_on_the_results": {"notes": ["At Cu1, a coarser mesh of k-points changes the gradient by 9%.", "By Löwdin's projections, Cu1's d orbitals hold 9.86 electrons, and dxy + dx²−y² − (dxz + dyz)/2 − dz² is 0.00, with z along the axis of Vzz; Cu2's d orbitals hold 9.86 electrons, and dxy + dx²−y² − (dxz + dyz)/2 − dz² is 0.00, with z along the axis of Vzz; Cu3's d orbitals hold 9.84 electrons, and dxy + dx²−y² − (dxz + dyz)/2 − dz² is 0.00, with z along the axis of Vzz. These counts move charge from anions to cations, so they compare only between sites with like neighbours, and to about 0.03 electron. A positive imbalance makes Vzz more positive, but uneven p orbitals, which aren't counted, often outweigh it.", "At Mg1, Mg2 and Zn, a coarser mesh of k-points may change the gradient by up to a quarter, or by 0.04 × 10²¹ V/m² where it is small.", "At Mg1 the asymmetry comes out as 0.00, and 25Mg's coupling and highest NQR line as 0.189 and 0.057 MHz. Only Vzz is given as a value, and it shows only that the gradient is near zero, since in a metal so small a one may be mostly the k-mesh's noise.", "At Mg2 the asymmetry comes out as 0.00, and 25Mg's coupling and highest NQR line as 0.127 and 0.038 MHz. Only Vzz is given as a value, and it shows only that the gradient is near zero, since in a metal so small a one may be mostly the k-mesh's noise.", "At Zn the asymmetry comes out as 0.00, and 67Zn's coupling and highest NQR line as 0.086 and 0.026 MHz. Only Vzz is given as a value, and it shows only that the gradient is near zero, since in a metal so small a one may be mostly the k-mesh's noise."]}, "run_times": {"this_property": ["r²SCAN single point with electric field gradients, 2 runs (10 atoms): 21 s (1,350 k-points) and 41 s (2,700 k-points) on 16 vCPUs (Intel Xeon).", "r²SCAN single point (10 atoms, 576 k-points): 51 s on 4 vCPUs (Intel Xeon).", "Together these used 20 vCPU-minutes."]}}